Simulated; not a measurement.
{"formula": "Li2AmBr6", "space_group": "P-31m", "property": "band gap", "method": {"name": "HSE06, without phonons or spin–orbit coupling", "program": "our DFT code", "known_error": "We have no test on such magnets, and in our tests on four magnetic dioxides of actinides HSE06 missed the measured gap by 0.3 eV on average."}, "notes": ["Whether the gap is direct is judged in the zone of the magnetic cell, which is twice as large as the crystal's primitive cell and folds its bands.", "With americium this gap may depend on the code: in our one test, of its diiodide, VASP's was 0.4 eV narrower than our DFT code's.", "Spin–orbit coupling, which is left out, splits a partly filled f shell, and may change this gap markedly.", "The remaining notes are on the crystal's structure and ground state.", "Nearly all the compounds of Am from which the hull is built are copies of like elements' compounds, so a missing competing phase is likelier than usual.", "A partly filled 5f shell has several states in r²SCAN, and a calculation can end in one that is up to 0.1 eV per atom above the lowest, with another gap and another ranking of the magnetic orders. In our tests against measurement, r²SCAN bound trivalent americium too weakly, by about 0.8 eV for each Am atom, and tetravalent by 0.4. So it can make americium divalent where it really isn't.", "r²SCAN puts the filled 5f levels of americium too high and the empty ones too low, so the real gap may be much wider than r²SCAN's, as it was by 1.5 to 2 eV in our tests of three dioxides.", "r²SCAN+rVV10 can choose the wrong magnetic order, or give one to a crystal that really has none."], "caution": "The crystal's structure or ground state is in some doubt; see the notes after the results.", "values": {"band_gap_eV": 1.09, "gap_type": "indirect", "least_direct_gap_eV": 1.22, "band_gap_with_spin_orbit_eV": null}, "structure": {"cell": {"a": 6.853, "c": 6.185}, "sites": [["Li", "2c", "1/3", "2/3", 0], ["Am", "1a", 0, 0, 0], ["Br", "6k", 0.3379, 0, 0.2454]], "relaxed_in": "r²SCAN+rVV10", "starting_structure": "a calculated one, made by putting other elements into a structure from the Materials Project or the Crystallography Open Database, with its cell estimated from like compounds, by learned potentials and a fit to DFT's volumes"}, "ground_state": {"method": "r²SCAN+rVV10", "program": "our DFT code", "energy_above_hull_meV_per_atom": 44, "band_gap_eV": 0.34, "band_gap_with_spin_orbit_eV": 0.35, "magnetic_order": "antiferromagnetic"}, "notes_on_the_results": {"notes": ["HSE06 with spin–orbit coupling isn't set up here for magnets. The change that the coupling makes in r²SCAN+rVV10 would leave a gap of 1.10 eV, but what it does to this partly filled shell there needn't hold in HSE06.", "The remaining notes are on the crystal's structure and ground state.", "The ground state's moments on americium are the spins alone, without the orbital moments that spin–orbit coupling brings. The real moments on americium, and their order, may be quite different, or they may vanish.", "In its magnetic order, a distortion strains the crystal by up to 1.8% and shifts atoms by up to 0.03 Å, which is averaged out in the structure that is given."]}, "run_times": {"this_property": ["Our DFT code, HSE06 single point with band energies, 2 runs (18 atoms, 18 k-points, bands at 7 k-points, spin-polarised): 4.4 to 5.8 min each on 32 vCPUs.", "Our DFT code, PBEsol+U single point, 3 runs (18 atoms, 6 k-points, spin-polarised): 11 to 23 s each on 4 vCPUs (Intel Xeon), summing to 45 s.", "Our DFT code, PBEsol+U search for the lowest filling of the orbitals (18 atoms, 6 k-points, spin-polarised, light settings): 53 s on 4 vCPUs (Intel Xeon).", "Together these used 5.5 vCPU-hours."]}}